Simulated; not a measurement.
{"formula": "K3La3CeSe8", "space_group": "R-3m", "property": "Bader charges", "method": {"name": "r²SCAN+rVV10, with Bader's analysis of the density", "program": "our DFT code", "known_error": "In our tests on over 100 crystals, our DFT code's and VASP's mean charges of an element differed by 0.01 e in the median, and by about 0.3 e at most, in perchlorates, where our DFT code's match a calculation with all the electrons."}, "notes": ["Sites are numbered by element in the order of the structure's list, and are given only where an element's atoms differ by 0.05 e or more.", "A Bader charge is not an oxidation state: in a salt it's usually smaller, and in an alloy it also counts how the atoms share the space.", "Our own script averages the atoms' charges, and gives any maximum of the density on a bond between two like atoms of a non-metal or metalloid to those atoms.", "The remaining notes are on the crystal's structure and ground state.", "r²SCAN leaves the 4f electron of trivalent Ce at the Fermi level, which can make an insulator a metal. A partly filled 4f shell has several states in r²SCAN, and a calculation can end in one that is up to 0.1 eV per atom above the lowest.", "The gap in r²SCAN+rVV10 is typically 20 to 30% too narrow, by our tests."], "caution": "The crystal's structure or ground state is in some doubt; see the notes after the results.", "structure": {"cell": {"a": 8.747, "c": 22.723}, "sites": [["K", "9d", 0.5, 0, 0.5], ["La", "9e", 0.5, 0, 0], ["Ce", "3a", 0, 0, 0], ["Se", "6c", 0, 0, 0.2614], ["Se", "18h", 0.1594, 0.8406, 0.0686]], "relaxed_in": "r²SCAN+rVV10", "starting_structure": "a calculated one from the Alexandria database"}, "values": {"mean_charges_e": {"K": 0.81, "La": 1.86, "Ce": 1.86, "Se": -1.23}, "charges_of_unlike_sites_e": {"Se1": -1.32, "Se2": -1.2}, "mean_basin_volumes_Å3": {"K": 22.2, "La": 22.4, "Ce": 19.7, "Se": 41.8}}, "ground_state": {"method": "r²SCAN+rVV10", "program": "our DFT code", "energy_above_hull_meV_per_atom": 47, "magnetic_order": "none"}, "notes_on_the_results": {"notes": ["The basins leave out 3% of the cell, where the density is under 0.001 electrons per bohr³.", "The remaining notes are on the crystal's structure and ground state.", "Its Ce comes out tetravalent, with no moment, which is doubtful in a compound without N, O, F or Cl: in our tests Ce was trivalent in all 30 such compounds that had a gap and a measured structure, though most of their formulas ask for that. So the real crystal, if it exists, may have moments on Ce, and then a narrower gap or none, whatever the method's usual error."]}, "run_times": {"this_property": ["Our DFT code, r²SCAN+rVV10 single point with Bader charges (15 atoms, 108 k-points): 36 s on 16 vCPUs (Intel Xeon)."]}}